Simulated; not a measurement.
{"formula": "InAl4Sb5", "space_group": "Imm2", "property": "point defect", "of": {"defect": "interstitial H"}, "method": {"name": "DD-RSH-CAM supercell at one k-point, with the atoms held where r²SCAN+rVV10 left them after a search in PBEsol, and corrected for its size", "program": "Our DFT code for the hybrid's energies, with VASP 6.6.1 for the search and the defect's orbitals, our DFT code for the band gap and the permittivities, and pydefect 0.10.1 for the correction", "known_error": "Hydrogen's levels were 0.13 eV from measured ones on average in eight semiconductors. Those checks against measurement, and any on this hybrid's levels in the notes, took its energies from VASP, and weren't repeated with our DFT code's, which are used here."}, "notes": ["Charges from +1 to −1 were calculated, in a supercell of 50 atoms whose images lie 10.8 Å apart. There, at one mean-value k-point, away from Γ, VASP relaxed eleven defect structures with PBEsol, and then, with r²SCAN+rVV10, the best at each charge that the defect held. A relaxation stops, often at its first step in the second functional, once it is predicted to gain under 4 meV more in the first or 8 meV in the second, and that gain is counted. One that runs out of steps may have up to 50 meV left. The size correction (after Kumagai and Oba) uses a static permittivity of 12.3.", "Only its likeliest places were calculated, so a lower one may have been missed. Only the nearest neighbours are listed, so longer bonds may be left out.", "The remaining notes are on the crystal's structure and ground state.", "The gap in r²SCAN+rVV10 is typically 20 to 30% too narrow, by our tests.", "With spin–orbit coupling a gap in r²SCAN+rVV10 is usually too narrow, so it needn't be nearer the real one than the gap without."], "structure": {"cell": {"a": 4.401, "b": 22.021, "c": 6.23}, "sites": [["In", "2a", 0, 0, 0], ["Al", "4d", 0, 0.2021, 0.0005], ["Al", "4d", 0, 0.3975, 0.9989], ["Sb", "2b", 0, 0.5, 0.2244], ["Sb", "4d", 0, 0.1053, 0.2564], ["Sb", "4d", 0, 0.3, 0.2548]], "relaxed_in": "r²SCAN+rVV10", "starting_structure": "a calculated one, made by putting other elements into a structure from the Materials Project or the Crystallography Open Database and relaxing it with the learned potential PET-OMat"}, "values": {"host_band_gap_eV": 1.62, "stable_charges": [1, -1], "transition_levels": [{"charges": "+1/-1", "above_valence_band_eV": 0.53, "below_conduction_band_eV": 1.09}]}, "ground_state": {"method": "r²SCAN+rVV10", "program": "our DFT code", "energy_above_hull_meV_per_atom": 3, "magnetic_order": "none"}, "notes_on_the_results": {"notes": ["VASP then ran DD-RSH-CAM on three of the defect's structures and on the perfect cell, with the atoms held. Those are the states that were stable in r²SCAN or might become so, and the hybrid hasn't tested any other charge. The valence-band top is the perfect cell's highest level, moved by r²SCAN's step from its k-point to the true top, and the gap of 1.6 eV is DD-RSH-CAM's by our DFT code. These values leave out spin–orbit coupling, which narrows the ground state's gap by 0.18 eV. DD-RSH-CAM's share of exact exchange falls from 100% at short range to 9% at long range, which is the inverse of the crystal's electronic permittivity, and is half way between at 0.4 Å. Our DFT code then ran each of VASP's DD-RSH-CAM supercells again, with its own PAW files, starting from VASP's spins, and sought no other spin. The hybrid's energies and forces, the potentials for its size corrections and the perfect cell's levels are all our DFT code's. VASP's runs give only the shapes and heights of the defect's orbitals, which decide whether a state counts, and the atoms' shares of the spin.", "As the Fermi level rises through the gap, the defect's charge goes from +1 to −1. (+1/−1) lies 0.53 eV above the valence-band top and 1.09 eV below the conduction-band bottom. It takes more than one electron at once (negative U), and there the charge 0 lies 0.50 eV higher by a hydrogen-like estimate.", "Counting from the valence-band top, the study from r²SCAN+rVV10's energies, in HSE06's gap of 1.6 eV, has (+1/−1) at 0.44 eV. That puts (+1/−1) 1.16 eV below HSE06's conduction-band bottom.", "At a charge of +1, it has 1 Sb at 1.76 Å and 1 In at 1.98 Å. At a charge of −1, it has 2 Al at 1.83 Å."]}, "run_times": {"this_property": ["Our DFT code, r²SCAN DFPT permittivity and Born charges with their ground state (10 atoms, 80 k-points, 280-point k-mesh for the density and further k-points of its own for the field's response): 1.8 min on 16 vCPUs (AMD EPYC).", "Our DFT code, RPA@r²SCAN dielectric matrix at one q-point with its ground state (10 atoms, 4 k-points, 1,260 empty bands, 150 eV screening cutoff): 37 s on 16 vCPUs (AMD EPYC).", "Our DFT code, DD-RSH-CAM single point (10 atoms, 64 k-points): 1.8 min on 16 vCPUs (AMD EPYC).", "Our DFT code, DD-RSH-CAM's screened stand-in single point with band energies (10 atoms, 64 k-points, bands at 3 k-points): 2.9 min on 16 vCPUs (AMD EPYC).", "Our DFT code, r²SCAN single point, 2 runs (10 atoms): 10 s (25 k-points) and 25 s (120 k-points) on 4 vCPUs (Intel Xeon).", "Our DFT code, r²SCAN single point with band energies, 5 runs (10 atoms): from 6 s (25 k-points, bands at 7 k-points) to 62 s (25 k-points, bands at 63 k-points) on 4 vCPUs, summing to 1.8 min.", "Our DFT code, HSE06 single point with band energies (10 atoms, 64 k-points, bands at 3 k-points): 3.0 min on 16 vCPUs (AMD EPYC).", "Our DFT code, r²SCAN DFPT Γ-point phonons, permittivity and Born charges with their ground state (10 atoms, 80 k-points, 280-point k-mesh for the density and further k-points of its own for the field's response): 2.2 min on 16 vCPUs (AMD EPYC).", "pydefect, finite-size charge corrections, 15 runs: 2 to 3 s each on 4 vCPUs, summing to 39 s.", "Our DFT code, DD-RSH-CAM single point of a supercell, 4 runs (1 k-point): from 8.2 min (51 atoms) to 13 min (50 atoms) on 4 vCPUs (Intel Xeon), summing to 40 min.", "Its runs, timed or not, include those on the perfect crystal, and the semilocal search for the defect's structures."]}}